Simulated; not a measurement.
{"formula": "SrTiO3", "space_group": "I4/mcm", "property": "point defect", "of": {"defect": "F on O's site", "site": ["O", "8h", 0.2333, 0.7333, 0]}, "method": {"name": "r²SCAN supercell at one k-point, searched from several starting structures in PBEsol, corrected for its size, and set against HSE06's band edges", "program": "VASP 6.6.1, with our DFT code for the band edges and the permittivity, and pydefect 0.10.1 for the correction", "known_error": "Twenty donors' levels were 0.15 eV from measured ones on average, but the seven deeper than 0.1 eV were 0.4 off and the worst 1.4; formation energies were 0.5 eV off for Schottky and Frenkel pairs, nearly all in halides, and a like calculation of neutral oxygen vacancies was 0.8 eV off."}, "notes": ["Only the nearest neighbours are listed, so longer bonds may be left out. In such a compound of Ti, HSE06's gap may be too wide as well as too narrow, and the levels' depths err with it. The edges' error also passes into the formation energies of charged states, and of those with a shallow or localised carrier.", "The remaining notes are on the crystal's structure and ground state.", "The gap in r²SCAN is typically 20 to 30% too narrow, by our tests."], "caution": "Some of these results are doubtful; see the notes after them.", "values": {"host_band_gap_eV": 3.39, "stable_charges": [1, 0], "further_charges_may_be_stable": true, "transition_levels": [{"charges": "+1/0", "above_valence_band_eV": 3.38, "below_conduction_band_eV": 0.0, "kind": "shallow donor"}], "formation_energy_with_fermi_level_at_valence_band_top_eV": {"+1": -3.24, "0": 0.15}, "formation_energy_with_fermi_level_in_mid_gap_eV": -1.55, "growth_for_these_energies": {"favours_the_defect": "most", "chemical_potentials_from_elements_at_0_K_eV": {"F": -5.18, "O": -4.65}, "in_equilibrium_with": ["solid SrF₂ from the Materials Project", "solid TiO from the Materials Project"]}}, "structure": {"cell": {"a": 5.518, "c": 7.827}, "sites": [["Sr", "4b", 0, 0.5, 0.25], ["Ti", "4c", 0, 0, 0], ["O", "4a", 0, 0, 0.25], ["O", "8h", 0.2333, 0.7333, 0]], "relaxed_in": "r²SCAN", "starting_structure": "a calculated one from the Materials Project"}, "ground_state": {"method": "r²SCAN", "program": "our DFT code", "energy_above_hull_meV_per_atom": 0, "magnetic_order": "none"}, "notes_on_the_results": {"notes": ["By its imaginary polar vibration the perfect crystal would distort at 0 K, and these numbers are for the undistorted form.", "Charges from +1 to −1 were calculated, in a supercell of 60 atoms whose images lie 9.6 Å apart. There, at one mean-value k-point, away from Γ, VASP relaxed eight defect structures with PBEsol, and then, with r²SCAN, the best at each charge that the defect held. A relaxation stops, often at its first step in the second functional, once it is predicted to gain under 4 meV more in the first or 8 meV in the second, and that gain is counted. One that runs out of steps may have up to 50 meV left. The size correction (after Kumagai and Oba) uses a static permittivity taken as over 200. In our DFT code's perturbation theory with r²SCAN a polar vibration is imaginary, at 88i cm⁻¹, so the crystal has no static permittivity of its own, and that vibration is taken as real and very soft. Of two sites it is on the one that is lowest at a charge of +1, by 0.02 eV in PBEsol. Its other charges were started only there, and on another site its levels may differ.", "Aligned by the mean electrostatic potential, HSE06's valence-band top lies 0.70 eV below r²SCAN's, and its conduction-band bottom 0.40 eV above r²SCAN's, whose gap is 2.29 eV with the supercell's settings. Unless it is said below, a deep level stays put while those edges move, so its depth changes by that edge's shift.", "The level (+1/0) is shallow: no deeper state of its electron was found by a search that began in PBEsol, and a hydrogen-like model with a calculated band mass of 0.84 free-electron masses binds it by under 0.01 eV.", "At a charge of +1, it has 2 Ti at 2.11 Å and 4 Sr at 2.66 to 2.92 Å, where O had 2 Ti at 1.96 Å and 4 Sr at 2.67 to 2.86 Å.", "At a charge of −1 the extra electrons spread widely from each of the search's usual starting structures that settled in PBEsol, whose conduction band lies too low. So three distorted starting structures were relaxed again at a k-point where that band lies 0.09 eV higher. None gave a settled structure with those electrons localised in the gap. A DX centre isn't ruled out.", "F₂ and O₂ are taken as no richer than at 1000 K and 1 bar, and all else is at 0 K. With the Fermi level less than 3.24 eV above the valence-band top its energy is below zero, so it would form until it had pushed the Fermi level back."]}, "run_times": {"this_property": ["Our DFT code, r²SCAN single point, 2 runs (10 atoms): 5 s (75 k-points) and 8 s (7×7×7 k-mesh) on 4 vCPUs (AMD EPYC).", "Our DFT code, HSE06 single point with band energies (10 atoms, 75 k-points, bands at 3 k-points): 20 s on 16 vCPUs (AMD EPYC).", "Our DFT code, r²SCAN single point with band energies (10 atoms, 6×6×6 k-mesh, bands at 4 k-points): 7 s on 4 vCPUs (AMD EPYC).", "Our DFT code, r²SCAN DFPT Γ-point phonons, permittivity and Born charges with their ground state (10 atoms, 5×5×5 k-mesh, further k-points of its own for the field's response): 16 s on 16 vCPUs (AMD EPYC).", "pydefect, finite-size charge corrections, 8 runs: 2 to 3 s each on 4 vCPUs (AMD EPYC), summing to 21 s.", "Its runs, timed or not, include those on the perfect crystal, and any on an element, but not those behind its hull of competing phases."]}}